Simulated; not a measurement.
{"formula": "C28H20Br2HgN8O2", "space_group": "P-1", "property": "point defect", "of": {"defect": "Cl on O's site"}, "method": {"name": "HSE06 supercell at one k-point, with the atoms held where r²SCAN+rVV10 left them after a search in PBEsol, and corrected for its size", "program": "VASP 6.6.1, with our DFT code for the band gap and the permittivities, and pydefect 0.10.1 for the correction"}, "notes": ["Charges from +1 to −1 were calculated, in a supercell of 183 atoms whose images lie 11.4 Å apart. There, at one mean-value k-point, away from Γ, VASP relaxed ten defect structures with PBEsol, and then, with r²SCAN+rVV10, the best at each charge that the defect held. A relaxation stops, often at its first step in the second functional, once it is predicted to gain under 4 meV more in the first or 8 meV in the second, and that gain is counted. One that runs out of steps may have up to 50 meV left. The size correction (after Kumagai and Oba) uses a static permittivity of 3.6 to 5.6 by axis.", "VASP then ran HSE06 on three of the defect's structures and on the perfect cell, with the atoms held. Those are the states that were stable in r²SCAN or might become so, and the hybrid hasn't tested any other charge. The valence-band top is the perfect cell's highest level, moved by r²SCAN's step from its k-point to the true top, and the gap of 2.5 eV is HSE06's by our DFT code. These values leave out spin–orbit coupling, which hardly changes the ground state's gap.", "Only the nearest neighbours are listed, so longer bonds may be left out.", "The remaining notes are on the crystal's structure and ground state.", "The gap in r²SCAN+rVV10 is typically 20 to 30% too narrow, by our tests."], "caution": "Some of these results are doubtful; see the notes after them.", "structure": {"cell": {"a": 3.8, "b": 12.009, "c": 14.173, "alpha": 99.27, "beta": 90.89, "gamma": 90.61}, "sites": [["Hg", "1a", 0, 0, 0], ["C", "2i", -0.0024, 0.8959, 0.6616], ["C", "2i", 0.0158, 0.5637, 0.8015], ["C", "2i", 0.0369, 0.4776, 0.7216], ["C", "2i", 0.0421, 0.3037, 0.5709], ["C", "2i", 0.0741, 0.0953, 0.2415], ["C", "2i", 0.1016, 0.6321, 0.2733], ["C", "2i", 0.1281, 0.2075, 0.4042], ["C", "2i", 0.1332, 0.458, 0.1156], ["C", "2i", 0.1922, 0.4943, 0.6354], ["C", "2i", 0.1998, 0.4078, 0.5597], ["C", "2i", 0.1856, 0.0793, 0.7841], ["C", "2i", 0.2459, 0.6524, 0.1865], ["C", "2i", 0.2612, 0.5671, 0.1095], ["C", "2i", 0.2711, 0.0676, 0.6877], ["O", "2i", 0.3143, 0.2773, 0.3738], ["N", "2i", 0.0174, 0.2131, 0.4955], ["N", "2i", 0.0203, 0.9971, 0.8191], ["N", "2i", 0.1011, 0.717, 0.3494], ["N", "2i", 0.177, 0.9758, 0.6264], ["H", "2i", 0.1246, 0.8547, 0.4912], ["H", "2i", 0.1226, 0.6467, 0.7965], ["H", "2i", 0.1495, 0.3911, 0.0546], ["H", "2i", 0.2079, 0.1627, 0.2131], ["H", "2i", 0.2536, 0.1546, 0.8344], ["H", "2i", 0.3055, 0.5762, 0.63], ["H", "2i", 0.3144, 0.4175, 0.4924], ["H", "2i", 0.3432, 0.7363, 0.1818], ["H", "2i", 0.3736, 0.5843, 0.0435], ["H", "2i", 0.4214, 0.1331, 0.661], ["Br", "2i", 0.5657, 0.1709, 0.0259]], "relaxed_in": "r²SCAN+rVV10", "starting_structure": "a measured one from the Crystallography Open Database"}, "values": {"host_band_gap_eV": 2.5, "stable_charges": [1, 0], "further_charges_may_be_stable": true, "transition_levels": [{"charges": "+1/0", "above_valence_band_eV": 0.87, "below_conduction_band_eV": 1.62}]}, "ground_state": {"method": "r²SCAN+rVV10", "program": "our DFT code", "energy_above_hull_meV_per_atom": 231, "magnetic_order": "none"}, "notes_on_the_results": {"notes": ["As the Fermi level rises through the gap, the defect's charge goes from +1 to 0. (+1/0) lies 0.87 eV above the valence-band top and 1.62 eV below the conduction-band bottom. No negative state was found to be stable in the gap (though the crossing (0/−1) lies only 0.02 eV inside the conduction band).", "Counting from the valence-band top, the study from r²SCAN+rVV10's energies, in the same gap, has (+1/0) at 0.82 eV.", "At a charge of +1, it has 1 C at 1.67 Å, where O had 1 C at 1.23 Å, and lies 0.5 Å off the site. At a charge of 0, with one unpaired electron and 49% of the atoms' spin on two C and one N, it has 1 C at 1.70 Å, where O had 1 C at 1.23 Å, and lies 0.4 Å off the site.", "At a charge of −1, HSE06 leaves a force of 1.0 eV/Å, net of any in the perfect cell, on an atom of a localised state that misses being stable by 0.02 eV, so that state might gain up to some tenths of an eV by relaxing.", "At a charge of −1 the extra electrons spread widely from each of the search's usual starting structures that settled in PBEsol, whose conduction band lies too low. So three distorted starting structures were relaxed again at a k-point where that band lies 0.09 eV higher. None gave a settled structure with those electrons localised in the gap. A DX centre isn't ruled out.", "HSE06 often makes so wide a gap too narrow, by a few tenths of an eV or, in the widest, by over 2 eV, so levels may lie further from one edge or both than is given, and one just inside the true gap may be missed.", "The remaining notes are on the crystal's structure and ground state.", "The crystal's relaxation moved far from the starting structure.", "Its volume ends 7% smaller than in the measured structure from which it began. The calculation leaves out thermal and zero-point expansion."], "on_the_method": {"known_error": "Twenty donors' levels were 0.13 eV from measured ones on average, but the eight deeper than 0.1 eV were 0.3 off and the worst 1.2."}}, "run_times": {"this_property": ["Our DFT code, r²SCAN single point, 2 runs (61 atoms): 10 s (16 k-points) and 21 s (72 k-points) on 16 vCPUs.", "Our DFT code, r²SCAN single point with band energies, 3 runs (61 atoms): from 17 s (16 k-points, bands at 30 k-points) to 30 s (16 k-points, bands at 71 k-points) on 16 vCPUs, summing to 73 s.", "Our DFT code, HSE06 single point with band energies (61 atoms, 20 k-points, bands at 2 k-points): 9.7 min on 32 vCPUs (Intel Xeon).", "Our DFT code, r²SCAN DFPT Γ-point phonons, permittivity and Born charges with their ground state (61 atoms, 24 k-points, further k-points of its own for the field's response): 3.3 min on 16 vCPUs (AMD EPYC).", "Our DFT code, r²SCAN DFPT Γ-point phonons with their ground state (61 atoms, 108 k-points): 51 min on 16 vCPUs (Intel Xeon).", "pydefect, finite-size charge corrections, 11 runs: 2 to 3 s each on 4 vCPUs, summing to 31 s.", "Its runs, timed or not, include those on the perfect crystal, and the semilocal search for the defect's structures."]}}